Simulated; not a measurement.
{"material": "amorphous SiO₂/largely crystalline HfO₂ with an oxide layer of 75% Al and 25% Hg", "family": "dipole layers between amorphous silica and largely crystalline hafnia", "design": {"dopant": "Al", "codopant": "Hg", "share": 25}, "added_cations_1e14_per_cm2": {"Al": 5.44, "Hg": 1.81}, "method": "Learned potentials made this structure. NEP89 quenched the two films, and PET-MAD relaxed them, and then, with every mass set to 25 u, melted the middle of the stack at 5000 K, held it at 3200 K for 4.5 ps, cooled it to 1400 K in 9 ps and then to 100 K, and relaxed it. r²SCAN at 500 eV (PAW, Γ point, dipole correction) then relaxed it for up to 12 steps, towards 0.12 eV/Å. Atoms tagged 0 stayed where the potentials put them, and those tagged 2 moved as one body. The undoped stacks' and crystalline oxides' values were calculated beforehand in the DFT code, with the same PAW files. A threshold shift is the vacuum step of a blank, which is the same stack with a layer of HfO₂, less this stack's.", "check_against_measurements": "This method missed its check: for six elements, differences between mean shifts were 0.32 V off, where 0.25 was allowed and predicting no change gives 0.44. That supports a large change's direction, and not its size. The other quantities are unchecked. Measured with Al alone, in other stacks: +40 mV for each 10¹⁴/cm² (Suarez-Segovia et al., IEEE Electron Device Letters), and +0.12 V for 0.56 nm of its oxide (Zheng et al., IEEE Transactions on Electron Devices, 2022). No measured shift was compared for Hg.", "limits": "There is no silicon channel, gate metal or fixed charge, and the layer was put at the interface by hand. The potentials have no explicit long-range electrostatics. PET-MAD's energies favour large dipoles more than r²SCAN's do, so it probably exaggerates differences between layers. The slab's free faces can set its gap. The melt's height is fixed by an assumed volume for each oxide, which the added thickness mostly repeats.", "note": "This is one small glass. Its step scatters from glass to glass by 0.6 to 1.2 V, depending on the layer, so only the mean of many is a prediction. A state's shares are as the DFT code divides it among the atoms, and another division would give other shares.", "zero_of_the_shifts": "The blank only adds HfO₂ to HfO₂, which should shift nothing, yet its vacuum step lies 0.26 ± 0.05 V from that of the stack with no layer, for an unknown cause. So the zero of these shifts is unsure by about that much, and those from the blank were mostly more negative than the measured ones.", "threshold_shift_of_all_cells_V": {"mean": -0.363, "standard_error": 0.088, "cells": 101, "mean_from_the_stack_with_no_layer": -0.082}, "r2SCAN": {"vacuum_step_hafnia_less_silica_eV": -1.526, "slab_gap_eV": 2.033, "highest_filled_state_shares": {"Si": 0.0, "O": 0.94, "Hf": 0.02, "Al": 0.03, "Hg": 0.0}, "lowest_empty_state_shares": {"Si": 0.01, "O": 0.48, "Hf": 0.02, "Al": 0.02, "Hg": 0.47}, "threshold_shift_V": -0.315, "largest_force_left_eV_per_angstrom": 1.204, "dopants": {"Al": {"effective_coordination_number": 4.03, "oxygen_bond_angstrom": 1.774, "share_of_its_oxygens_on_Si": 0.42, "share_of_its_oxygens_on_Hf": 0.42}, "Hg": {"effective_coordination_number": 4.09, "oxygen_bond_angstrom": 2.366, "share_of_its_oxygens_on_Si": 0.44, "share_of_its_oxygens_on_Hf": 0.44}}, "Si_O_Si_bridges": 42, "oxygens_on_one_Si": 12, "O_O_bonds": 0}, "structure_from_the_learned_potentials": {"cell_angstrom": [10.5, 10.5, 29.0], "elements": "Si O O O O Si Si O O O Si O Si O O Si Si O Si Si O O O O O O O Si O O Si O O O O O O O Si O Si Si O O Si O Si O O O O Si O O O O Si O O O Si O O Si O O Si O O Si Si Si O O O O Hf O O Hf Hf O O O O O Hf O O O O O Hf O O O Hf O O O O O O Hf O O Hf Hf Hf O O O O O Hf O O Hf Hf Hf O O Hf O O Hf O O O O Hf Hf O O Hf O Hf O Hf Hf O Hf Hf O Al Al O O O Al O O O Hg Al O Al Hg O O O Al O", "tags": "1111101001001000110101010100110100111100100110101001001000011110010110111121112112111211121211222122111121221212211111122222212121221122221222221111111111111111111", "positions_angstrom": [[7.566, 3.352, 12.546], [7.528, 9.425, 12.938], [7.335, 3.06, 16.284], [9.771, 0.047, 12.186], [7.333, 4.92, 12.766], [1.683, 9.349, 6.171], [9.119, 7.021, 9.871], [3.358, 4.165, 8.766], [4.925, 0.256, 5.928], [8.614, 8.399, 10.622], [9.61, 0.079, 6.355], [5.833, 0.377, 8.395], [2.653, 1.52, 11.761], [0.012, 7.313, 9.047], [5.95, 8.423, 5.599], [5.747, 9.278, 8.665], [8.217, 1.841, 10.2], [3.21, 1.949, 10.261], [7.364, 8.308, 6.443], [4.796, 3.082, 13.564], [2.105, 6.207, 8.014], [0.772, 5.702, 13.08], [8.967, 1.576, 6.177], [9.039, 2.644, 12.917], [4.511, 8.769, 7.72], [5.61, 8.624, 10.101], [7.072, 8.589, 8.026], [4.584, 9.181, 6.126], [9.797, 2.005, 10.54], [3.19, 8.439, 10.611], [1.116, 0.447, 8.476], [3.782, 2.028, 12.799], [8.209, 4.13, 6.867], [3.106, 8.949, 5.448], [9.666, 6.105, 11.086], [0.962, 8.011, 11.672], [7.731, 0.341, 10.613], [4.553, 2.864, 15.149], [8.014, 2.541, 7.099], [8.266, 6.064, 8.768], [8.409, 9.725, 11.622], [0.682, 6.831, 7.642], [0.907, 7.991, 6.564], [1.177, 2.053, 12.275], [9.552, 0.675, 16.256], [1.533, 2.036, 8.461], [10.097, 1.674, 12.096], [8.243, 2.182, 8.671], [1.677, 5.537, 10.6], [2.145, 10.183, 7.483], [6.48, 2.259, 6.691], [1.894, 9.223, 11.076], [10.131, 0.107, 7.913], [10.202, 5.732, 6.986], [4.598, 4.583, 13.105], [7.892, 6.78, 6.274], [8.597, 5.654, 7.218], [3.987, 2.076, 7.501], [8.492, 9.428, 6.035], [6.35, 2.567, 13.329], [0.681, 6.363, 11.631], [4.07, 6.273, 9.761], [7.348, 2.959, 10.965], [5.31, 1.259, 7.132], [0.48, 10.253, 5.477], [2.512, 10.397, 12.064], [3.064, 2.584, 8.699], [1.228, 10.156, 9.901], [5.159, 7.063, 12.064], [2.675, 5.5, 9.334], [4.526, 7.529, 10.689], [0.325, 6.074, 14.619], [3.859, 7.755, 19.585], [3.832, 5.986, 16.294], [2.076, 9.177, 21.739], [5.632, 10.28, 17.985], [7.331, 9.034, 17.945], [7.529, 8.707, 15.836], [9.075, 9.177, 21.737], [3.903, 9.173, 18.144], [2.029, 6.5, 19.461], [3.827, 8.851, 23.551], [7.348, 0.046, 19.888], [2.212, 10.402, 18.07], [0.236, 10.498, 19.792], [2.072, 1.205, 21.537], [0.462, 3.848, 17.336], [0.33, 5.337, 20.014], [3.832, 5.239, 19.876], [5.576, 3.926, 21.737], [7.407, 2.589, 19.206], [9.076, 3.929, 21.74], [5.617, 6.58, 19.444], [3.654, 8.8, 16.108], [3.825, 1.158, 23.491], [0.324, 6.41, 23.502], [3.827, 10.29, 22.021], [7.352, 5.307, 19.861], [7.326, 6.409, 23.497], [2.077, 3.929, 21.736], [9.21, 8.091, 17.957], [8.67, 0.358, 17.67], [3.913, 0.048, 19.886], [5.56, 1.31, 19.353], [0.328, 3.599, 23.55], [10.288, 2.121, 16.414], [5.575, 7.705, 23.127], [0.325, 10.292, 22.022], [7.423, 4.221, 17.813], [7.324, 3.599, 23.552], [3.746, 2.584, 19.668], [0.325, 8.853, 23.55], [9.073, 1.205, 21.54], [5.509, 5.069, 17.951], [3.758, 3.936, 18.158], [2.235, 2.622, 17.567], [5.174, 2.375, 17.632], [8.988, 1.385, 19.462], [9.177, 6.546, 19.415], [9.075, 7.705, 23.128], [9.077, 6.456, 21.543], [3.827, 6.409, 23.499], [5.575, 2.454, 23.126], [5.573, 1.204, 21.541], [0.325, 1.159, 23.493], [2.023, 1.45, 19.337], [7.324, 8.85, 23.551], [0.409, 7.757, 19.731], [5.573, 6.452, 21.543], [9.33, 4.887, 18.034], [9.076, 2.454, 23.126], [2.075, 7.706, 23.131], [0.177, 10.013, 16.371], [7.296, 7.789, 19.551], [0.326, 5.044, 22.028], [5.577, 9.176, 21.735], [3.826, 5.043, 22.026], [7.326, 1.158, 23.498], [0.486, 9.131, 18.19], [7.326, 5.041, 22.025], [2.074, 6.456, 21.546], [2.076, 2.454, 23.123], [7.327, 10.292, 22.024], [3.825, 3.6, 23.551], [7.391, 10.023, 14.591], [7.835, 6.991, 15.344], [0.477, 4.772, 15.603], [6.02, 0.482, 15.194], [1.989, 5.043, 18.049], [5.539, 6.335, 16.405], [6.178, 6.581, 14.696], [0.182, 2.488, 19.151], [1.354, 7.217, 15.088], [1.908, 1.252, 15.644], [5.829, 5.829, 13.097], [2.023, 7.791, 17.762], [5.909, 2.097, 15.971], [3.915, 10.452, 14.644], [5.581, 7.74, 17.653], [8.696, 0.597, 14.945], [7.364, 6.061, 16.783], [2.704, 7.296, 16.101], [9.319, 6.634, 14.616]]}, "structure_after_r2SCAN": {"cell_angstrom": [10.5, 10.5, 29.0], "elements": "Si O O O O Si Si O O O Si O Si O O Si Si O Si Si O O O O O O O Si O O Si O O O O O O O Si O Si Si O O Si O Si O O O O Si O O O O Si O O O Si O O Si O O Si O O Si Si Si O O O O Hf O O Hf Hf O O O O O Hf O O O O O Hf O O O Hf O O O O O O Hf O O Hf Hf Hf O O O O O Hf O O Hf Hf Hf O O Hf O O Hf O O O O Hf Hf O O Hf O Hf O Hf Hf O Hf Hf O Al Al O O O Al O O O Hg Al O Al Hg O O O Al O", "tags": "1111101001001000110101010100110100111100100110101001001000011110010110111121112112111211121211222122111121221212211111122222212121221122221222221111111111111111111", "positions_angstrom": [[7.591, 3.3, 12.514], [7.682, 9.353, 12.942], [7.563, 3.078, 15.827], [9.802, 0.004, 12.13], [7.346, 4.867, 12.697], [1.683, 9.349, 6.171], [9.148, 6.971, 9.865], [3.358, 4.165, 8.766], [4.925, 0.256, 5.928], [8.629, 8.362, 10.585], [9.61, 0.079, 6.355], [5.833, 0.377, 8.395], [2.611, 1.502, 11.717], [0.012, 7.313, 9.047], [5.95, 8.423, 5.599], [5.747, 9.278, 8.665], [8.202, 1.805, 10.178], [3.225, 1.914, 10.255], [7.364, 8.308, 6.443], [4.815, 2.96, 13.555], [2.105, 6.207, 8.014], [1.112, 5.579, 12.977], [8.967, 1.576, 6.177], [9.041, 2.601, 12.901], [4.511, 8.769, 7.72], [5.637, 8.62, 10.125], [7.072, 8.589, 8.026], [4.584, 9.181, 6.126], [9.771, 1.978, 10.536], [3.234, 8.51, 10.629], [1.116, 0.447, 8.476], [3.746, 2.024, 12.749], [8.209, 4.13, 6.867], [3.106, 8.949, 5.448], [9.696, 6.095, 11.123], [1.008, 7.973, 11.647], [7.712, 0.302, 10.602], [4.604, 2.409, 15.091], [8.014, 2.541, 7.099], [8.266, 6.064, 8.768], [8.468, 9.691, 11.528], [0.682, 6.831, 7.642], [0.907, 7.991, 6.564], [1.164, 2.06, 12.255], [10.226, 0.752, 16.101], [1.533, 2.036, 8.461], [10.108, 1.651, 12.074], [8.243, 2.182, 8.671], [1.638, 5.467, 10.532], [2.145, 10.183, 7.483], [6.48, 2.259, 6.691], [1.882, 9.232, 11.059], [10.131, 0.107, 7.913], [10.202, 5.732, 6.986], [4.699, 4.519, 13.356], [7.892, 6.78, 6.274], [8.597, 5.654, 7.218], [3.987, 2.076, 7.501], [8.492, 9.428, 6.035], [6.384, 2.511, 13.343], [0.745, 6.322, 11.606], [4.058, 6.271, 9.863], [7.318, 2.897, 10.961], [5.31, 1.259, 7.132], [0.48, 10.253, 5.477], [2.429, 10.407, 12.057], [3.064, 2.584, 8.699], [1.212, 10.144, 9.887], [5.163, 7.116, 12.13], [2.675, 5.5, 9.334], [4.522, 7.569, 10.694], [0.768, 5.945, 14.536], [4.466, 7.597, 19.361], [4.379, 6.104, 15.815], [2.712, 8.984, 21.453], [6.255, 10.126, 17.748], [7.958, 8.918, 17.787], [8.138, 8.68, 15.653], [9.71, 8.984, 21.451], [4.509, 9.051, 17.962], [2.672, 6.396, 19.174], [4.462, 8.658, 23.265], [8.034, -0.132, 19.562], [2.808, 10.253, 17.846], [0.873, 10.329, 19.516], [2.708, 1.012, 21.251], [1.027, 3.85, 17.355], [0.992, 5.157, 19.617], [4.478, 5.055, 19.613], [6.211, 3.733, 21.451], [8.051, 2.392, 18.786], [9.712, 3.736, 21.455], [6.211, 6.386, 19.186], [4.115, 8.921, 15.734], [4.461, 0.965, 23.206], [0.96, 6.217, 23.216], [4.463, 10.097, 21.735], [7.88, 5.1, 19.537], [7.961, 6.216, 23.211], [2.712, 3.736, 21.45], [9.82, 7.873, 17.643], [9.555, -0.024, 17.455], [4.546, -0.138, 19.606], [6.209, 1.149, 19.098], [0.964, 3.406, 23.264], [10.369, 2.197, 16.744], [6.211, 7.512, 22.841], [0.96, 10.099, 21.736], [7.933, 4.069, 17.431], [7.96, 3.406, 23.266], [4.381, 2.385, 19.48], [0.96, 8.66, 23.264], [9.709, 1.012, 21.254], [5.987, 4.956, 17.594], [4.349, 3.704, 17.997], [2.783, 2.5, 17.402], [5.705, 2.187, 17.394], [9.676, 1.285, 19.168], [9.767, 6.398, 19.136], [9.71, 7.512, 22.842], [9.712, 6.264, 21.257], [4.462, 6.216, 23.213], [6.21, 2.261, 22.841], [6.209, 1.011, 21.255], [0.961, 0.966, 23.208], [2.636, 1.276, 19.156], [7.959, 8.657, 23.266], [1.029, 7.638, 19.407], [6.209, 6.259, 21.258], [9.798, 4.831, 17.782], [9.711, 2.261, 22.84], [2.71, 7.513, 22.845], [1.083, 10.35, 15.969], [7.916, 7.585, 19.289], [0.961, 4.851, 21.742], [6.212, 8.983, 21.449], [4.462, 4.85, 21.74], [7.962, 0.965, 23.212], [1.014, 9.024, 17.924], [7.962, 4.848, 21.739], [2.71, 6.264, 21.26], [2.711, 2.261, 22.837], [7.962, 10.099, 21.738], [4.461, 3.407, 23.265], [8.001, 10.07, 14.536], [8.299, 6.991, 15.091], [0.991, 4.662, 15.519], [6.512, 0.316, 15.039], [2.729, 4.984, 17.727], [6.05, 6.269, 16.185], [6.566, 6.816, 14.438], [0.879, 2.379, 19.16], [1.743, 7.176, 14.942], [3.082, 0.73, 15.567], [5.906, 5.772, 13.099], [2.671, 7.74, 17.491], [6.258, 1.919, 15.656], [5.29, 8.976, 13.982], [6.133, 7.644, 17.412], [9.334, 0.614, 14.803], [7.832, 5.942, 16.424], [3.191, 7.312, 15.805], [9.761, 6.488, 14.446]]}, "run_times": ["melt and quench of 2 cells with the learned potential PET-MAD, 64 runs (163 atoms): 2,232 to 5,127 s each on 4 vCPUs (AMD EPYC, Intel Xeon).", "r²SCAN relaxation, 123 runs (163 atoms): 96 to 1,731 s each on 16 vCPUs (AMD EPYC, Intel Xeon).", "HSE06 single point, 3 runs (163 atoms): 412 to 767 s each on 16 vCPUs (AMD EPYC, Intel Xeon)."]}